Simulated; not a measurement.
{"formula": "CaAu2Ga", "space_group": "P6_3/mmc", "property": "plasma frequency and Fermi velocity", "method": {"name": "r²SCAN", "program": "The DFT code and BoltzTraP2 26.3.1", "known_error": "In our tests on 28 metals, its plasma frequencies missed the measured ones by 13% in the median and were mostly too high, most of all in the magnets Fe and FeSn, at 1.7 and 2.6 times the measured."}, "notes": ["BoltzTraP2 interpolated the bands from 680 irreducible k-points. The sums over the Fermi surface are at 300 K, without spin–orbit coupling. The plasma frequency is Drude's, unscreened. All electrons are taken to have one mean free path λ, which isn't calculated. Correlations that make electrons heavier are left out."], "caution": "The crystal's structure or ground state is in some doubt; see the notes after the results.", "structure": {"cell": {"a": 4.515, "c": 9.311}, "sites": [["Ca", "2c", "1/3", "2/3", 0.25], ["Au", "4f", "1/3", "2/3", 0.5819], ["Ga", "2a", 0, 0, 0]], "relaxed_in": "r²SCAN", "starting_structure": "a calculated one from the Alexandria database"}, "values": {"plasma_frequency_eV": 5.64, "rms_fermi_velocity_1e5_m_per_s": 8.28, "resistivity_times_mean_free_path_1e-16_ohm_m2": 13.7, "lowest_plasma_frequency_eV": 3.93, "highest_plasma_frequency_eV": 6.32, "resistivity_times_mean_free_path_along_best_axis_1e-16_ohm_m2": 11.4, "resistivity_times_mean_free_path_along_worst_axis_1e-16_ohm_m2": 22.9}, "ground_state": {"method": "r²SCAN", "program": "dft", "energy_above_hull_meV_per_atom": 45, "magnetic_order": "none"}, "notes_on_the_results": {"notes": ["The plasma frequency is 6.32 eV in the ab plane and 3.93 along c, with a root mean square of 5.64. On their own k-mesh, these sums have 0.36 states per eV and atom at the Fermi level.", "The resistivity times λ is 11.4 × 10⁻¹⁶ Ω m² in the ab plane and 22.9 along c, with a harmonic mean of 13.7.", "The remaining notes are on the crystal's structure and ground state.", "The crystal lies 45 meV per atom above another structure of this formula, one from OQMD in space group Pnma."]}, "run_times": {"this_property": ["r²SCAN single point with band energies, 2 runs (8 atoms, 405 k-points): 16 s (bands at 42 k-points) and 39 s (bands at 108 k-points) on 4 vCPUs (Intel Xeon).", "r²SCAN single point with band energies, 5 runs (8 atoms, 405 k-points): from 6 s (bands at 264 k-points) to 33 s (bands at 680 k-points) on 16 vCPUs, summing to 69 s.", "BoltzTraP2, band interpolation and Boltzmann transport, 4 runs (8 atoms, 7 bands): from 15 s (42 irreducible k-points) to 23 s (108 irreducible k-points) on 4 vCPUs (AMD EPYC), summing to 79 s.", "Together these used 27 vCPU-minutes."]}}